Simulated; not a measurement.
{"series": "Knocking Hf, kicked with any ligands of its own, off hydroxylated monoclinic HfO₂(001), with 7.6 bridging OH per nm², along the normal, after a modification (added HCl)", "what_changes": "the coverage, and with it the site", "about": "These values are gathered from the members' own records, and the series may have further members that aren't given here. A pair of members is compared in the methods that have both. The methods disagree on it if two put it in opposite orders, each by more than any stated margin, and it's otherwise too close to tell if one is within that margin. Signs are counted likewise. A percentage is null where the mean size is within the margin. Agreement between methods doesn't show that they're right.", "quantities": [{"quantity": "the least kick that takes it off, in eV", "methods_and_checks": ["Molecular dynamics in r²SCAN in VASP, on few k-points, with each threshold found to within 3%. Where surfaces are compared, each has one site, chosen for its few bonds to the host, and beside a foreign atom if any is. It needn't be the easiest site. A group's atoms all get the same velocity, and the threshold for a recoil of just one of them could be quite different. A sample was searched again in other functionals. Three thresholds in r²SCAN were checked against electron-beam damage. A threshold's largest part is the energy to free an atom, which was checked by 24 elements' cohesive energies, without zero-point or spin–orbit terms. In r²SCAN those are a mean of 0.36 eV (6%) off, and the differences between elements 0.51 eV (25%), of which 94% have the right sign. The three thresholds meet the marks that were set beforehand, and those differences miss theirs, of 20%. Neither check has a surface of this sort, so it's unchecked."], "members": [{"member": "none: Hf from atom 96, with 6 bonds to O", "note": "HfO(OH)₂ leaves. Its own record lists doubts.", "r²SCAN": 12.3}, {"member": "6 in the cell, or 5.7 per nm²: Hf(OH₂) from atom 66, with 6 bonds to Cl and O", "note": "HfCl₂(OH)₂(OH₂) leaves. Its own record lists doubts.", "r²SCAN": 13.3}]}, {"quantity": "the frozen removal energy, in eV", "methods_and_checks": ["In VASP, on few k-points. The energy to take the kicked atoms far away with every atom frozen, theirs and the slab's, as single points on the r²SCAN structure. The slab and the free atoms are each neutral, and each the lowest that a few starting spins led to. The other methods start from r²SCAN's electronic states, and only rVV10 has long-range dispersion. Nothing relaxes, so it's more than a desorption energy. It can't be measured."], "members": [{"member": "none: Hf from atom 96, with 6 bonds to O", "note": "Its own record lists doubts.", "r²SCAN": 24.68, "r²SCAN+rVV10": 25.01, "PBEsol": 24.63, "RPBE": 22.16, "HSE06": 24.86}, {"member": "6 in the cell, or 5.7 per nm²: Hf(OH₂) from atom 66, with 6 bonds to Cl and O", "note": "Its own record lists doubts.", "r²SCAN": 24.75, "r²SCAN+rVV10": 25.26, "PBEsol": 24.5, "RPBE": 21.7, "HSE06": 24.94}], "agreement": {"margin": 0.1, "all methods": {"on_each_member's_sign": {"agree": 2, "disagree": 0}, "on_each_pair's_order": {"agree": 0, "disagree": 1}}, "r²SCAN+rVV10 against r²SCAN": {"on_each_member's_sign": {"agree": 2, "disagree": 0}, "on_each_pair's_order": {"agree": 0, "disagree": 0, "too_close_to_tell": 1}, "mean_difference": 0.42, "mean_absolute_difference_as_percent_of_the_mean_size": 1.7, "mean_absolute_difference_in_changes_between_members_as_percent_of_their_mean_size": null}, "PBEsol against r²SCAN": {"on_each_member's_sign": {"agree": 2, "disagree": 0}, "on_each_pair's_order": {"agree": 0, "disagree": 0, "too_close_to_tell": 1}, "mean_difference": -0.15, "mean_absolute_difference_as_percent_of_the_mean_size": 0.6, "mean_absolute_difference_in_changes_between_members_as_percent_of_their_mean_size": null}, "RPBE against r²SCAN": {"on_each_member's_sign": {"agree": 2, "disagree": 0}, "on_each_pair's_order": {"agree": 0, "disagree": 0, "too_close_to_tell": 1}, "mean_difference": -2.79, "mean_absolute_difference_as_percent_of_the_mean_size": 11.3, "mean_absolute_difference_in_changes_between_members_as_percent_of_their_mean_size": null}, "HSE06 against r²SCAN": {"on_each_member's_sign": {"agree": 2, "disagree": 0}, "on_each_pair's_order": {"agree": 0, "disagree": 0, "too_close_to_tell": 1}, "mean_difference": 0.185, "mean_absolute_difference_as_percent_of_the_mean_size": 0.7, "mean_absolute_difference_in_changes_between_members_as_percent_of_their_mean_size": null}}}]}